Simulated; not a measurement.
{"formula": "Cs2Cu2HgCl6", "space_group": "C2/m", "property": "Bader charges", "method": {"name": "r²SCAN+rVV10, with Bader's analysis of the density", "program": "our DFT code", "known_error": "In our tests on over 100 crystals, our DFT code's and VASP's mean charges of an element differed by 0.01 e in the median, and by about 0.3 e at most, in perchlorates, where our DFT code's match a calculation with all the electrons."}, "notes": ["A Bader charge is not an oxidation state: in a salt it's usually smaller, and in an alloy it also counts how the atoms share the space.", "Our own script averages the atoms' charges, and gives any maximum of the density on a bond between two like atoms of a non-metal or metalloid to those atoms.", "The values leave out spin–orbit coupling.", "The remaining notes are on the crystal's structure and ground state.", "r²SCAN binds monovalent Cu in halides too weakly against divalent Cu and the metal, by 0.3 to 0.5 eV for each Cu atom in our tests against measurement. So it makes the real CuCl, CuBr and CuI unstable, and halides with less Cu too stable.", "r²SCAN+rVV10 puts Cu's and Ag's filled d levels too high, so such a compound's gap is typically 1 to 2 eV too narrow, and can close."], "structure": {"cell": {"a": 12.932, "b": 7.378, "c": 7.439, "beta": 121.05}, "sites": [["Cs", "4i", 0.237, 0, 0.7208], ["Cu", "4i", 0.4365, 0, 0.2978], ["Hg", "2a", 0, 0, 0], ["Cl", "4i", 0.2472, 0, 0.2232], ["Cl", "8j", 0.0217, 0.2463, 0.2785]], "relaxed_in": "r²SCAN+rVV10", "starting_structure": "a calculated one from the Alexandria database"}, "values": {"mean_charges_e": {"Cs": 0.88, "Cu": 0.61, "Hg": 0.89, "Cl": -0.65}, "mean_basin_volumes_Å3": {"Cs": 37.7, "Cu": 14.4, "Hg": 20.2, "Cl": 29.9}}, "ground_state": {"method": "r²SCAN+rVV10", "program": "our DFT code", "energy_above_hull_meV_per_atom": 32, "magnetic_order": "none"}, "run_times": {"this_property": ["Our DFT code, r²SCAN+rVV10 single point with Bader charges (11 atoms, 5×5×5 k-mesh): 18 s on 16 vCPUs (Intel Xeon)."]}}